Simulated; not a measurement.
{"formula": "WSe2", "space_group": "R3m", "property": "point defect", "of": {"defect": "W on Se's site", "site": ["Se", "3a", 0, 0, 0.4177]}, "method": {"name": "r²SCAN+rVV10 supercell at one k-point, searched from several starting structures in PBEsol, corrected for its size, and set against HSE06's band edges", "program": "VASP 6.6.1, with our DFT code for the band edges and the permittivity, and pydefect 0.10.1 for the correction"}, "notes": ["Charges from +2 to −2 were calculated, in a supercell of 48 atoms whose images lie 10.1 Å apart. There, at one mean-value k-point, away from Γ, VASP relaxed 25 defect structures with PBEsol, and then, with r²SCAN+rVV10, the best at each charge that the defect held. A relaxation stops, often at its first step in the second functional, once it is predicted to gain under 4 meV more in the first or 8 meV in the second, and that gain is counted. One that runs out of steps may have up to 50 meV left. The size correction (after Kumagai and Oba) uses a static permittivity of 6.3 to 14.6 by axis. Of two sites it is on the one that is lowest at a charge of 0, by 0.01 eV in PBEsol. Its other charges were started only there, and on another site its levels may differ.", "The remaining notes are on the crystal's structure and ground state.", "The gap in r²SCAN+rVV10 is typically 20 to 30% too narrow, by our tests.", "With spin–orbit coupling a gap in r²SCAN+rVV10 is usually too narrow, so it needn't be nearer the real one than the gap without."], "caution": "Some of these results are doubtful; see the notes after them.", "values": {"host_band_gap_eV": 1.54, "stable_charges": [2, 1, 0, -1], "transition_levels": [{"charges": "+2/+1", "above_valence_band_eV": 0.14, "below_conduction_band_eV": 1.41}, {"charges": "+1/0", "above_valence_band_eV": 0.65, "below_conduction_band_eV": 0.89}, {"charges": "0/-1", "above_valence_band_eV": 1.03, "below_conduction_band_eV": 0.51}], "formation_energy_with_fermi_level_at_valence_band_top_eV": {"+2": 4.37, "+1": 4.5, "0": 5.15, "-1": 6.18, "-2": 7.88}, "formation_energy_with_fermi_level_in_mid_gap_eV": 5.15, "growth_for_these_energies": {"favours_the_defect": "most", "chemical_potentials_from_elements_at_0_K_eV": {"W": 0.0, "Se": -0.92}, "in_equilibrium_with": ["elemental W"]}, "opposite_growth": {"chemical_potentials_from_elements_at_0_K_eV": {"W": -1.84, "Se": 0.0}, "in_equilibrium_with": ["elemental Se"], "adds_to_formation_energy_eV": 2.75}, "unpaired_electrons": {"+2": 0, "+1": 1, "0": null, "-1": null}, "capture_of_a_carrier": {"charge_before": 1, "captures": "electron", "zero_phonon_line_eV": 0.89, "relaxation_energy_eV": 0.06, "mean_phonon_energy_meV": null, "huang_rhys_factor": null, "classical_barrier_to_nonradiative_capture_eV": null, "emission_peak_if_radiative_eV": 0.83, "emission_width_at_300_K_eV": 0.14}}, "structure": {"cell": {"a": 3.302, "c": 19.741}, "sites": [["W", "3a", 0, 0, 0], ["Se", "3a", 0, 0, 0.2491], ["Se", "3a", 0, 0, 0.4177]], "relaxed_in": "r²SCAN+rVV10", "starting_structure": "a calculated one from the Alexandria database"}, "ground_state": {"method": "r²SCAN+rVV10", "program": "our DFT code", "energy_above_hull_meV_per_atom": 0, "magnetic_order": "none"}, "notes_on_the_results": {"notes": ["Aligned by the mean electrostatic potential, HSE06's valence-band top lies 0.18 eV below r²SCAN+rVV10's, and its conduction-band bottom 0.20 eV above r²SCAN+rVV10's, whose gap is 1.16 eV with the supercell's settings. These values leave out spin–orbit coupling, which narrows the ground state's gap by 0.15 eV. Unless it is said below, a deep level stays put while those edges move, so its depth changes by that edge's shift.", "At a charge of 0, with two unpaired electrons and 54% of the atoms' spin on one W, it has 3 W at 2.53 to 2.57 Å, where Se had 3 W at 2.53 Å. At a charge of −1, with three unpaired electrons and 50% of the atoms' spin on one W, it has 3 W at 2.60 Å, where Se had 3 W at 2.53 Å. At a charge of +1, with one unpaired electron and 52% of the atoms' spin on one W, it has 3 W at 2.50 to 2.54 Å, where Se had 3 W at 2.53 Å. At a charge of +2, it has 3 W at 2.48 Å, where Se had 3 W at 2.53 Å.", "At a charge of +1 the defect can capture an electron from the conduction-band bottom, which frees 0.89 eV. The atoms then move, by 1.8 amu^½ Å in mass-weighted distance, and give 0.06 eV to phonons, so the emission peaks at 0.83 eV. They relax too little within the cell for the phonons' energy to be told from noise, but by a classical estimate the band is 0.14 eV wide at half its height at 300 K. As it came, that energy is 21 meV, for a Huang–Rhys factor of 3.1, which is only for information. The two states' parabolas cross 2.7 eV up, which is the classical barrier to capture without light. Any error in HSE06's gap passes into these energies. This isn't the light of a transition within W's own d or f shells, which wasn't calculated. With so little relaxation the barrier can't be told from noise either. In our tests in GaN, this method's emission peaks were 0.15 to 0.9 eV too low.", "Where W has a partly filled d or f shell, its levels are less sure, since r²SCAN misplaces such a shell. The spin isn't settled, since with no unpaired electrons the charge of 0 lies only about 0.14 eV higher than with two; and with one unpaired electron the charge of −1 lies only about 0.01 eV higher than with three. That near the valence-band top, and at so high a charge, (+2/+1) may not lie in the gap at all, given the error of the correction for the cell's size.", "At a charge of −2, where it isn't stable, the last carriers may be the band's own, which only so small a cell holds near the defect. The level (+2/+1) lies inside r²SCAN's own valence band, and would leave the gap if it moved with that edge to HSE06's. Each charge's spin was chosen at a k-point that splits degenerate levels, and in PBEsol unless another came close there, so a higher one may be the true one. An electron that might trap itself beside it wasn't sought. Only the nearest neighbours are listed, so longer bonds may be left out."], "on_the_method": {"known_error": "This sort of defect wasn't checked systematically, but donors' levels deeper than 0.1 eV were 0.4 eV from measured ones on average, and anion vacancies' 0.6 eV; formation energies were 0.5 eV off for Schottky and Frenkel pairs, nearly all in halides, and a like calculation of neutral oxygen vacancies was 0.8 eV off."}}, "run_times": {"this_property": ["Our DFT code, r²SCAN single point, 2 runs (3 atoms): 5 s (196 k-points) and 8 s (722 k-points) on 4 vCPUs (AMD EPYC).", "Our DFT code, r²SCAN single point with band energies, 4 runs (3 atoms): from 5 s (196 k-points, bands at 26 k-points) to 8 s (196 k-points, bands at 112 k-points) on 4 vCPUs (AMD EPYC), summing to 24 s.", "Our DFT code, HSE06 single point with band energies (3 atoms, 256 k-points, bands at 4 k-points): 21 s on 16 vCPUs (AMD EPYC).", "Our DFT code, r²SCAN DFPT Γ-point phonons, permittivity and Born charges with their ground state (3 atoms, 256 k-points, further k-points of its own for the field's response): 15 s on 4 vCPUs (AMD EPYC).", "pydefect, finite-size charge corrections, 25 runs: 2 to 4 s each on 4 vCPUs, summing to 57 s.", "Its runs, timed or not, include those on the perfect crystal, and any on an element, but not those behind its hull of competing phases."]}}